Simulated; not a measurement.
{"formula": "Ba4Ir3NbO12", "space_group": "R-3m", "property": "dielectric response", "method": {"name": "r²SCAN perturbation theory, at 0 K", "program": "dft"}, "notes": ["The indices and the reflectance, at normal incidence, hold well below the gap and above the vibrations, and the polarisability is by Clausius and Mossotti's relation. A single permittivity is a mean over directions, and the single index and the reflectance follow from the mean electronic permittivity. The principal indices are listed lowest first, and the birefringence is their spread.", "Tensors have x along a and y in the plane of a and b, and a Born tensor is that of the atom at its site's listed position, with a row for each direction of the field. An element's sites are numbered in the structure's order.", "The listed frequencies are harmonic, at Γ and transverse, with each degenerate set given once. Stability away from Γ wasn't calculated.", "The values leave out spin–orbit coupling."], "caution": "Some of these results are doubtful; see the notes after them.", "structure": {"cell": {"a": 5.784, "c": 28.605}, "sites": [["Ba", "6c", 0, 0, 0.2143], ["Ba", "6c", 0, 0, 0.3707], ["Ir", "3a", 0, 0, 0], ["Ir", "6c", 0, 0, 0.0877], ["Nb", "3b", 0, 0, 0.5], ["O", "18h", 0.1599, 0.8401, 0.9563], ["O", "18h", 0.1637, 0.8363, 0.5394]], "relaxed_in": "r²SCAN", "starting_structure": "a guess, made by putting other elements into another crystal's structure, and relaxing or resizing it with learned potentials"}, "values": {"static_permittivity": 26.1, "electronic_permittivity": 7.59, "ionic_permittivity": 18.6, "refractive_index": 2.75, "principal_refractive_indices": [2.382, 2.382, 3.379], "birefringence": 0.998, "reflectance_below_the_gap": 0.218, "electronic_polarisability_Å3_per_formula_unit": 45.3, "static_permittivity_tensor": [[18.8, 0, 0], [0, 18.8, 0], [0, 0, 40.8]], "electronic_permittivity_tensor": [[5.67, 0, 0], [0, 5.67, 0], [0, 0, 11.4]], "born_charges_e": [{"site": "Ba1", "mean": 3.24, "tensor": [[3.15, 0, 0], [0, 3.15, 0], [0, 0, 3.43]]}, {"site": "Ba2", "mean": 2.78, "tensor": [[3.1, 0, 0], [0, 3.1, 0], [0, 0, 2.14]]}, {"site": "Ir1", "mean": 4.48, "tensor": [[1.2, 0, 0], [0, 1.2, 0], [0, 0, 11.03]]}, {"site": "Ir2", "mean": 1.14, "tensor": [[2.47, 0, 0], [0, 2.47, 0], [0, 0, -1.53]]}, {"site": "Nb", "mean": 10.33, "tensor": [[8.91, 0, 0], [0, 8.91, 0], [0, 0, 13.18]]}, {"site": "O1", "mean": -1.75, "tensor": [[-2.23, 0.69, -0.1], [0.69, -1.43, 0.06], [-0.32, 0.18, -1.59]]}, {"site": "O2", "mean": -3.11, "tensor": [[-3.38, 1.07, -1.36], [1.07, -2.15, 0.79], [-2.72, 1.57, -3.8]]}], "infrared_active_frequencies_cm-1": [77, 84, 100, 115, 129, 194, 234, 234, 267, 314, 349, 363, 434, 472, 553, 602, 628, 643], "permittivity_that_each_adds": [3.8, 0.18, 0.99, 4.97, 0.02, 0.96, 1.5, 0.0, 0.38, 0.6, 1.0, 0.95, 0.0, 0.86, 1.38, 0.19, 0.22, 0.55], "other_optical_frequencies_cm-1": [78, 90, 104, 105, 122, 123, 166, 205, 251, 262, 287, 342, 375, 381, 456, 510, 596, 648, 662, 792], "highest_polar_longitudinal_frequency_cm-1": 723}, "ground_state": {"method": "r²SCAN", "program": "dft", "energy_above_hull_meV_per_atom": 0, "magnetic_order": "none"}, "notes_on_the_results": {"notes": ["The k-mesh may be coarse for the vibrations. It wasn't refined further, since a small error in their forces would change the static permittivity by under 4%.", "The least direct gap is only 0.72 eV in r²SCAN, whose gaps are usually too narrow, so the electronic permittivity and the figures that grow with it may be too large. In our tests r²SCAN's ε∞ was 7% above measurement in GaAs, but 29% in Cu₂O, whose band edge has d states.", "Of the 18.6 that the ions add to the mean permittivity, 4.97 comes from the vibration at 115 cm⁻¹ (kinetic energy 59% Ba and 33% Ir), 3.80 from that at 77 cm⁻¹ (73% Ba and 20% Ir) and 1.50 from that at 234 cm⁻¹ (50% Nb and 40% Ir). The polar vibrations' mean frequency, weighted by what each adds and taken over inverse squares, is 122 cm⁻¹.", "The lowest optical vibration's kinetic energy is 73% Ba and 20% Ir, and the highest one's 99% O.", "With so narrow a gap the electronic permittivity can be far off.", "The structure's symmetry forbids piezoelectricity.", "The remaining notes are on the crystal's structure and ground state.", "In r²SCAN, a gap as narrow as this crystal's is often half the real one, or less."], "on_the_method": {"known_error": "In our tests against measurements, in r²SCAN, electronic permittivities over 5, in transition metals' compounds, were typically 16% too high (12 crystals), and static ones from 20 to 40 were 16% off (20, mostly measured at room temperature)."}}, "run_times": {"this_property": ["r²SCAN DFPT Γ-point phonons, permittivity and Born charges with their ground state (20 atoms, 196 k-points, further k-points of its own for the field's response): 1.9 min on 16 vCPUs (AMD EPYC)."]}}